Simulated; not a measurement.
{"formula": "(NH4)2SnP4O13", "space_group": "P-1", "property": "relaxed structure and formation energy", "method": {"name": "r²SCAN+rVV10", "program": "dft", "known_error": "On layered crystals in our tests, it missed measured formation enthalpies by 0.08 eV per atom and volumes by 1.9% on average. Its competing phases and elements may have used any of our builds. Put on one zero, their energies agreed within 0.13 meV per atom in nine of ten, but about one magnetic run in fifty ended in another state."}, "notes": ["The values with spin–orbit coupling rest on a further run, with no atom moved. All the others leave it out.", "The hull is built from a list of measured and predicted phases of these elements, in the same method. Most of those were relaxed by a learned potential and then loosely by DFT, which in a few left the potential's cell as it was.", "The formation energy leaves out zero-point energy, which matters with so much hydrogen, and in our tests those of compounds rich in N–H bonds lay 0.06 to 0.19 eV per atom below their measured enthalpies.", "A label such as N1 counts that element's sites, in the structure's order.", "The gap in r²SCAN+rVV10 is typically 20 to 30% too narrow, by our tests."], "values": {"formation_energy_eV_per_atom": -1.674, "energy_above_hull_meV_per_atom": 0, "cohesive_energy_eV_per_atom": 4.64, "band_gap_eV": 5.08, "gap_is_direct": true, "least_direct_gap_eV": 5.08, "density_g_per_cm3": 2.74, "volume_Å3_per_atom": 10.53, "magnetic_order": "none", "formation_energy_with_spin_orbit_eV_per_atom": -1.673, "band_gap_with_spin_orbit_eV": 5.08, "least_direct_gap_with_spin_orbit_eV": 5.08, "dimensions_of_bonding": 2, "is_polar": false, "nearest_neighbours_Å": {"N–H": 1.02, "P–O": 1.46, "Sn–O": 2.02}, "neighbours": {"N1 and N2": "4 H at 1.02 to 1.04 Å", "H1, H3, H5, H6, H7 and H8": "1 N at 1.03 to 1.04 Å, facing 1 O at 1.77 to 1.95 Å (N–H···O 152 to 173°)", "H2 and H4": "1 N at 1.02 Å, facing 1 O at 2.01 to 2.15 Å (N–H···O 143 to 153°)", "Sn": "6 O (2 at 2.02, 1 at 2.03 and 3 at 2.04 Å) [SnO₆ octahedron, angles 86 to 94°]", "P1, P2, P3 and P4": "4 O at 1.46 to 1.64 Å", "O1, O3, O4, O5, O8 and O9": "1 P at 1.53 to 1.54 Å and 1 Sn at 2.02 to 2.04 Å (P–O–Sn 131 to 134°)", "O2, O12 and O13": "2 P at 1.58 to 1.64 Å (131 to 139° apart)", "O6, O7, O10 and O11": "1 P at 1.46 to 1.49 Å"}, "lowest_mixture_of_other_formulas": [{"formula": "(NH4)4P4O12", "space_group": "Cmce", "share_of_atoms": 0.643, "formation_energy_eV_per_atom": -1.334, "structure_is_from": "the Materials Project"}, {"formula": "SnP2O7", "space_group": "P-1", "share_of_atoms": 0.357, "formation_energy_eV_per_atom": -2.277, "structure_is_from": "the Materials Project"}], "energy_above_that_mixture_meV_per_atom": -3}, "structure": {"cell": {"a": 5.07, "b": 7.996, "c": 14.896, "alpha": 83.94, "beta": 84.12, "gamma": 80.18}, "sites": [["N", "2i", 0.1869, 0.2314, -0.0041], ["N", "2i", 0.2388, 0.1613, 0.4687], ["H", "2i", 0.0055, 0.7176, 0.9802], ["H", "2i", 0.2062, 0.2401, 0.4111], ["H", "2i", 0.0683, 0.1804, 0.5131], ["H", "2i", 0.1983, 0.2199, 0.928], ["H", "2i", 0.2438, 0.1123, 0.0293], ["H", "2i", 0.3272, 0.3033, 0.0081], ["H", "2i", 0.2679, 0.0365, 0.4528], ["H", "2i", 0.4046, 0.1831, 0.4974], ["Sn", "2i", 0.0422, 0.4407, 0.7417], ["P", "2i", 0.1805, 0.8279, 0.7118], ["P", "2i", 0.1839, 0.9146, 0.1893], ["P", "2i", 0.3905, 0.7219, 0.3583], ["P", "2i", 0.4721, 0.5955, 0.8473], ["O", "2i", 0.0278, 0.2019, 0.8041], ["O", "2i", 0.0266, 0.1002, 0.207], ["O", "2i", 0.0585, 0.6816, 0.6826], ["O", "2i", 0.2471, 0.5765, 0.3394], ["O", "2i", 0.2224, 0.4597, 0.1575], ["O", "2i", 0.2409, 0.9584, 0.6398], ["O", "2i", 0.2866, 0.8048, 0.4428], ["O", "2i", 0.3416, 0.4498, 0.8205], ["O", "2i", 0.308, 0.343, 0.6424], ["O", "2i", 0.3587, 0.6635, 0.9342], ["O", "2i", 0.3502, 0.9298, 0.103], ["O", "2i", 0.3582, 0.8646, 0.2731], ["O", "2i", 0.4362, 0.7453, 0.7636]], "relaxed_in": "r²SCAN+rVV10", "before_relaxation": {"source": "a calculated one from the Materials Project", "space_group": "P-1", "cell": {"a": 5.222, "b": 8.14, "c": 15.2, "alpha": 83.62, "beta": 82.32, "gamma": 80.2}, "sites": [["N", "2i", 0.1759, 0.2274, 0.0031], ["N", "2i", 0.2396, 0.1584, 0.4692], ["H", "2i", 0.0245, 0.7344, 0.9782], ["H", "2i", 0.0592, 0.2133, 0.4513], ["H", "2i", 0.2157, 0.1088, 0.5352], ["H", "2i", 0.2216, 0.2225, 0.9355], ["H", "2i", 0.2402, 0.1093, 0.0347], ["H", "2i", 0.2864, 0.3075, 0.023], ["H", "2i", 0.3172, 0.0613, 0.4303], ["H", "2i", 0.3671, 0.2429, 0.4627], ["Sn", "2i", 0.0387, 0.446, 0.7394], ["P", "2i", 0.1747, 0.8309, 0.7101], ["P", "2i", 0.1914, 0.907, 0.1908], ["P", "2i", 0.3811, 0.7168, 0.3589], ["P", "2i", 0.4538, 0.6015, 0.8447], ["O", "2i", 0.0147, 0.2091, 0.8035], ["O", "2i", 0.0333, 0.0901, 0.2119], ["O", "2i", 0.0557, 0.6883, 0.6801], ["O", "2i", 0.2391, 0.5725, 0.3416], ["O", "2i", 0.2475, 0.4571, 0.1634], ["O", "2i", 0.252, 0.9564, 0.6372], ["O", "2i", 0.2772, 0.8044, 0.4404], ["O", "2i", 0.311, 0.4598, 0.8241], ["O", "2i", 0.3221, 0.3501, 0.6432], ["O", "2i", 0.355, 0.6757, 0.9308], ["O", "2i", 0.3565, 0.9307, 0.1047], ["O", "2i", 0.3637, 0.8539, 0.2711], ["O", "2i", 0.4186, 0.7475, 0.7608]]}}, "notes_on_the_results": {"notes": ["DFT reaches this structure both by itself and after a learned potential has taken the relaxation's first steps. No distortion of lower symmetry was looked for, except any that an order of spins or orbitals brings, so the crystal may be unstable against one.", "Through its 6 O, Sn shares corners with 6 P. Through their 4 O, P1 and P2 each share corners with 1 Sn and 2 P (P–O–P 131 to 139°). Through their 4 O, P3 and P4 each share corners with 2 Sn and 1 P (P–O–P 131 to 139°). That count leaves out N.", "The strongest bonds, judged by their lengths, form layers and separate NH₄ groups, and the shortest contact between those is H–O at 1.77 Å. Between atoms other than H it is N–O at 2.80 Å.", "The formation energy is relative to N₂ molecules, H₂ molecules, grey Sn, black P (measured enthalpies usually start from red P or else from white P, which lies higher) and O₂ molecules.", "No moments survive from a start with parallel spins.", "The band gap is direct, at Γ."]}, "run_times": {"relaxation_and_ground_state": ["The learned potential PET-MAD, first guess at the structure, which DFT may not use (56 atoms): 33 s on 4 vCPUs (AMD EPYC).", "r²SCAN+rVV10 single point, 3 runs (56 atoms): from 10 s (12 k-points) to 34 s (18 k-points, spin-polarised) on 16 vCPUs, summing to 62 s.", "r²SCAN+rVV10 relaxation, 4 runs (56 atoms): from 13 s (12 k-points, 4 steps) to 47 s (18 k-points, 11 steps) on 16 vCPUs (AMD EPYC), summing to 2.1 min.", "r²SCAN+rVV10 single point with band energies, 2 runs (56 atoms, 18 k-points): 14 s (bands at 8 k-points) and 35 s (bands at 70 k-points) on 16 vCPUs (AMD EPYC).", "r²SCAN+rVV10+SOC single point with band energies (56 atoms, 12 k-points, bands at 13 k-points): 41 s on 16 vCPUs (AMD EPYC).", "Together these used 77 vCPU-minutes."]}}